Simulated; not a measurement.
{"formula": "CdSnP2", "space_group": "I-42d", "property": "sound speeds, the Debye temperature, and rough estimates of the thermal conductivity", "method": {"name": "Christoffel's equation for sound, starting from the crystal as relaxed in PBE", "program": "dft", "run_in": "PBE", "by_quantity": ["Debye temperature, longitudinal speed of sound, transverse speed of sound: PBE, from the elastic constants"], "in_general": "The elastic constants, from strained cells in the ground state's own method, give the speeds and the Debye temperature. Cahill's model gives the conductivity of a glass, and Slack's formula a rough one for the crystal, with no scattering calculated and the anharmonicity guessed from Poisson's ratio. In our test on 51 measured crystals, with r²SCAN's elastic constants, Slack's was typically off by a factor of 2.6, either way. The ground state's own program gives the stresses. Our own scripts fit the elastic constants to them, and apply the published formulas."}, "structure": {"cell": {"a": 5.979, "c": 11.723}, "sites": [["Cd", "4a", 0, 0, 0], ["Sn", "4b", 0, 0, 0.5], ["P", "8d", 0.2562, 0.25, 0.125]], "relaxed_in": "PBE", "starting_structure": "a calculated one from the Materials Project"}, "values": {"longitudinal_sound_speed_of_a_polycrystal_in_km/s": 4.54, "shear_sound_speed_of_a_polycrystal_in_km/s": 2.5, "Debye_mean_of_the_sound_speeds_in_km/s": 2.76, "highest_sound_speed_in_any_direction_in_km/s": 4.84, "lowest_sound_speed_in_any_direction_in_km/s": 1.99, "acoustic_impedance_of_a_polycrystal_in_MRayl": 21.1, "Debye_temperature_from_the_elastic_constants_in_K": 276, "least_lattice_thermal_conductivity_at_300_K_by_Cahill's_model_in_W/(m_K)": 0.57, "lattice_thermal_conductivity_at_300_K_by_Slack's_formula_in_W/(m_K)": 4.3}, "notes_on_the_results": {"notes": ["Sound, from the elastic constants by the DFT code's PBE: in a polycrystal 4.54 km/s lengthwise and 2.50 in shear, from a bulk modulus of 57.1 GPa, a shear modulus of 28.9 GPa and a density of 4.65 g/cm³. Its acoustic impedance is 21.1 MRayl.", "The three waves' speeds in km/s are 4.21, 2.90 and 2.87 along a; 4.17, 2.90 and 2.90 along c. Over all directions they range from 1.99 to 4.84.", "Debye temperature: 276 K, from a mean speed of 2.76 km/s, which is over the single crystal's directions and weights the slowest waves most.", "Cahill's model gives 0.57 W/(m K) at 300 K for the conductivity that its lattice would have as a glass, which is roughly the least that it could have.", "Slack's formula gives 4.3 W/(m K) at 300 K, for 8 atoms in the primitive cell and a Grüneisen parameter of 1.67, which is only guessed from Poisson's ratio, 0.28. No scattering of phonons was calculated."]}, "run_times": {"this_calculation": ["PBE relaxation in a fixed cell for the elastic constants, 4 runs (8 atoms, 12×12×12 k-mesh, 4 steps): 31 to 63 s each on 16 vCPUs (AMD EPYC), summing to 3.0 min."]}}